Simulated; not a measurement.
{"formula": "LaMg2NbN4", "space_group": "Pmn2_1", "property": "point defect", "of": {"defect": "N vacancy", "site": ["N", "4b", 0.2162, 0.6608, 0.6055]}, "method": {"name": "HSE06 supercell at one k-point, with the atoms held where r²SCAN left them after a search in PBEsol, and corrected for its size", "program": "VASP 6.6.1, with our DFT code for the band gap and the permittivities, and pydefect 0.10.1 for the correction", "known_error": "Seven anion vacancies' levels were 0.5 eV from measured ones on average."}, "notes": ["VASP then ran HSE06 on six of the defect's structures and on the perfect cell, with the atoms held. Those are the states that were stable in r²SCAN or might become so, and the hybrid hasn't tested any other charge. The valence-band top is the perfect cell's highest level, moved by r²SCAN's step from its k-point to the true top, and the gap of 3.5 eV is HSE06's by our DFT code.", "Each charge's spin was chosen at a k-point that splits degenerate levels, and in PBEsol unless another came close there, so a higher one may be the true one.", "The remaining notes are on the crystal's structure and ground state.", "The gap in r²SCAN is typically 20 to 30% too narrow, by our tests."], "caution": "Some of these results are doubtful; see the notes after them.", "structure": {"cell": {"a": 7.4, "b": 5.938, "c": 5.465}, "sites": [["La", "2a", 0, 0.1776, 0], ["Mg", "4b", 0.2493, 0.3316, 0.4846], ["Nb", "2a", 0, 0.8056, 0.4797], ["N", "2a", 0, 0.1352, 0.5322], ["N", "2a", 0, 0.786, 0.1245], ["N", "4b", 0.2162, 0.6608, 0.6055]], "relaxed_in": "r²SCAN", "starting_structure": "a calculated one from the Alexandria database"}, "values": {"host_band_gap_eV": 3.5, "stable_charges": [2, 1, 0, -1], "further_charges_may_be_stable": true, "transition_levels": [{"charges": "+2/+1", "above_valence_band_eV": 0.92, "below_conduction_band_eV": 2.59}, {"charges": "+1/0", "above_valence_band_eV": 2.87, "below_conduction_band_eV": 0.64}, {"charges": "0/-1", "above_valence_band_eV": 3.29, "below_conduction_band_eV": 0.22}]}, "ground_state": {"method": "r²SCAN", "program": "our DFT code", "energy_above_hull_meV_per_atom": 10, "magnetic_order": "none"}, "notes_on_the_results": {"notes": ["Charges from +3 to −3 were calculated, in a supercell of 64 atoms whose images lie 10.9 Å apart. There, at one mean-value k-point, away from Γ, VASP relaxed 17 defect structures with PBEsol, and then, with r²SCAN, the best at each charge that the defect held. A relaxation stops, often at its first step in the second functional, once it is predicted to gain under 4 meV more in the first or 8 meV in the second, and that gain is counted. One that runs out of steps may have up to 50 meV left. The size correction (after Kumagai and Oba) uses a static permittivity of 11.6 to 15.5 by axis. Of three sites it is on the one that is lowest at a charge of +3, by 0.23 and 0.56 eV in PBEsol. Its other charges were started only there, and on another site its levels may differ.", "As the Fermi level rises through the gap, the defect's charge seems to go from +2 to +1, then 0, then −1. (+2/+1) lies 0.92 eV above the valence-band top and 2.59 eV below the conduction-band bottom. (+1/0) lies 2.87 eV above the valence-band top and 0.64 eV below the conduction-band bottom. (0/−1) lies 3.29 eV above the valence-band top and 0.22 eV below the conduction-band bottom.", "Counting from the valence-band top, the study from r²SCAN's energies, in the same gap, has (+3/+2) at 0.12 eV; (+2/+1) at 1.04 eV; (+1/0) at 2.79 eV; (0/−1) at 3.25 eV.", "At a charge of +2, with one unpaired electron and 58% of the atoms' spin on one Nb, its nearest Nb (at first 1.94 Å away) moves by under 0.05 Å on average, and its 2 nearest Mg (at first 2.08 Å away) move about 0.3 Å outwards. At a charge of +1, its nearest Nb (at first 1.94 Å away) moves about 0.05 Å outwards, and its 2 nearest Mg (at first 2.08 Å away) move about 0.05 Å outwards. At a charge of 0, with one unpaired electron and 52% of the atoms' spin on one Nb, its nearest Nb (at first 1.94 Å away) moves about 0.05 Å inwards, and its 2 nearest Mg (at first 2.08 Å away) move by under 0.05 Å on average. At a charge of −1, with two unpaired electrons and 51% of the atoms' spin on one Nb, its nearest Nb (at first 1.94 Å away) moves about 0.05 Å inwards, and its 2 nearest Mg (at first 2.08 Å away) move about 0.05 Å inwards.", "At a charge of 0, HSE06 leaves a force of 0.8 eV/Å, net of any in the perfect cell, on an atom, so that state might gain up to some tenths of an eV by relaxing.", "Much of the conduction-band bottom lies on La, whose 4f levels r²SCAN misplaces, so the defect's levels are less sure than usual.", "The study in r²SCAN has these doubts, which the hybrid hasn't tested. A separate search, for the crystal's doping limits, found this defect lower, with a formation energy at the valence-band top of 5.04 eV at a charge of −1 and 8.55 eV at −2, though perhaps on another site. So a stable charge or a level may be missing or wrong here.", "In r²SCAN another spin lay about as low at a charge of −1. The hybrid wasn't run with that spin, so such a charge may be more stable than it seems here.", "HSE06 often makes so wide a gap too narrow, by a few tenths of an eV or, in the widest, by over 2 eV, so levels may lie further from one edge or both than is given, and one just inside the true gap may be missed."]}, "run_times": {"this_property": ["Our DFT code, r²SCAN single point (16 atoms, 36 k-points): 10 s on 4 vCPUs (AMD EPYC).", "Our DFT code, HSE06 single point with band energies (16 atoms, 54 k-points, bands at 2 k-points): 1.7 min on 16 vCPUs (Intel Xeon).", "Our DFT code, r²SCAN single point with band energies (16 atoms, 72 k-points, bands at 4 k-points): 28 s on 4 vCPUs (Intel Xeon).", "Our DFT code, r²SCAN DFPT Γ-point phonons, permittivity and Born charges with their ground state (16 atoms, 36 k-points, further k-points of its own for the field's response): 41 s on 16 vCPUs (Intel Xeon).", "pydefect, finite-size charge corrections, 27 runs: 2 to 4 s each on 4 vCPUs, summing to 72 s.", "Its runs, timed or not, include those on the perfect crystal, and the semilocal search for the defect's structures."]}}